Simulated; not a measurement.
{"material": "amorphous SiO₂/largely crystalline HfO₂ with an oxide layer of 75% Rb and 25% Y", "family": "dipole layers between amorphous silica and largely crystalline hafnia", "design": {"dopant": "Rb", "codopant": "Y", "share": 25}, "added_cations_1e14_per_cm2": {"Rb": 5.44, "Y": 1.81}, "method": "Learned potentials made this structure. NEP89 quenched the two films, and PET-MAD relaxed them, and then, with every mass set to 25 u, melted the middle of the stack at 5000 K, held it at 3200 K for 4.5 ps, cooled it to 1400 K in 9 ps and then to 100 K, and relaxed it. r²SCAN at 500 eV (PAW, Γ point, dipole correction) then relaxed it for up to 12 steps, towards 0.12 eV/Å. Atoms tagged 0 stayed where the potentials put them, and those tagged 2 moved as one body. The undoped stacks' and crystalline oxides' values were calculated beforehand in the DFT code, with the same PAW files. A threshold shift is the vacuum step of a blank, which is the same stack with a layer of HfO₂, less this stack's.", "check_against_measurements": "This method missed its check: for six elements, differences between mean shifts were 0.32 V off, where 0.25 was allowed and predicting no change gives 0.44. That supports a large change's direction, and not its size. The other quantities are unchecked. No measured shift was compared for Rb. Measured with Y alone, in other stacks: −0.14 V for 0.1 nm of its oxide, and −0.22 V for 0.7 nm (Zheng et al., IEEE Transactions on Electron Devices, 2022).", "limits": "There is no silicon channel, gate metal or fixed charge, and the layer was put at the interface by hand. The potentials have no explicit long-range electrostatics. PET-MAD's energies favour large dipoles more than r²SCAN's do, so it probably exaggerates differences between layers. The slab's free faces can set its gap. The melt's height is fixed by an assumed volume for each oxide, which the added thickness mostly repeats.", "note": "This is one small glass. Its step scatters from glass to glass by 0.6 to 1.2 V, depending on the layer, so only the mean of many is a prediction. A state's shares are as the DFT code divides it among the atoms, and another division would give other shares.", "zero_of_the_shifts": "The blank only adds HfO₂ to HfO₂, which should shift nothing, yet its vacuum step lies 0.26 ± 0.05 V from that of the stack with no layer, for an unknown cause. So the zero of these shifts is unsure by about that much, and those from the blank were mostly more negative than the measured ones.", "threshold_shift_of_all_cells_V": {"mean": -1.668, "standard_error": 0.107, "cells": 122, "mean_from_the_stack_with_no_layer": -1.406}, "r2SCAN": {"vacuum_step_hafnia_less_silica_eV": -0.989, "slab_gap_eV": 3.529, "highest_filled_state_shares": {"O": 0.94, "Si": 0.06, "Hf": 0.0, "Rb": 0.01, "Y": 0.0}, "lowest_empty_state_shares": {"O": 0.5, "Si": 0.04, "Hf": 0.17, "Rb": 0.26, "Y": 0.03}, "threshold_shift_V": 0.021, "largest_force_left_eV_per_angstrom": 0.393, "dopants": {"Rb": {"effective_coordination_number": 4.11, "oxygen_bond_angstrom": 2.907, "share_of_its_oxygens_on_Si": 0.78, "share_of_its_oxygens_on_Hf": 0.3}, "Y": {"effective_coordination_number": 5.58, "oxygen_bond_angstrom": 2.249, "share_of_its_oxygens_on_Si": 0.08, "share_of_its_oxygens_on_Hf": 0.92}}, "Si_O_Si_bridges": 44, "oxygens_on_one_Si": 8, "O_O_bonds": 0}, "structure_from_the_learned_potentials": {"cell_angstrom": [10.5, 10.5, 30.0], "elements": "O O O Si O O Si O O Si Si Si O O Si Si O Si O Si O Si Si Si O O Si O Si O O O Si Si O O Si O O Si O O Si O O O O O O O O O O Si O Si Si O O Si O O O O O O O O Si O O O O Hf Hf O O O O O O O O Hf Hf O O Hf O O O Hf O O O O Hf Hf O O O O Hf O Hf O O O Hf O Hf Hf O O O O O Hf Hf Hf O O O Hf Hf O O Hf O Hf O O O Hf O Hf O O O O Hf O Hf O Rb Rb O Rb O Rb Y O O Y O Rb Rb O", "tags": "01101111001111000100001000001101110101111011110100001100111001111000101021211221222121121211111111222211122221221211122112212211122222112112221111111111111111", "positions_angstrom": [[9.99, 1.163, 5.604], [6.873, 1.562, 11.08], [3.276, 9.04, 12.865], [6.334, 0.602, 7.393], [10.103, 8.329, 9.612], [6.549, 6.033, 12.552], [8.886, 4.065, 13.764], [0.404, 8.976, 12.009], [8.33, 4.993, 8.096], [7.31, 4.896, 9.36], [0.188, 1.656, 9.439], [3.955, 7.134, 9.516], [8.44, 9.933, 11.034], [1.32, 0.466, 9.598], [10.016, 8.405, 7.984], [2.273, 7.023, 7.214], [2.165, 5.665, 6.315], [6.963, 7.069, 11.476], [5.89, 4.426, 8.68], [10.462, 2.546, 6.393], [2.137, 4.033, 8.385], [7.879, 7.685, 6.17], [4.268, 4.987, 11.671], [8.198, 4.75, 6.479], [9.816, 9.944, 7.483], [5.176, 10.099, 6.841], [4.969, 8.501, 7.063], [7.59, 0.715, 6.375], [6.829, 3.142, 11.586], [7.223, 6.404, 9.97], [8.616, 7.689, 7.608], [5.303, 3.673, 11.578], [9.019, 5.993, 16.019], [9.546, 8.734, 11.107], [2.608, 6.528, 8.738], [7.796, 3.874, 10.481], [9.007, 10.452, 6.158], [8.844, 7.605, 15.966], [2.794, 4.499, 10.982], [7.784, 0.606, 10.122], [1.963, 0.624, 12.05], [3.49, 7.952, 6.619], [4.216, 8.949, 11.504], [8.554, 7.606, 11.74], [9.163, 1.41, 9.852], [1.251, 9.883, 14.359], [8.546, 9.016, 5.406], [8.734, 5.561, 14.453], [6.987, 0.029, 8.758], [0.841, 7.789, 7.263], [8.214, 6.169, 5.636], [1.482, 3.083, 6.032], [4.69, 6.008, 10.402], [1.708, 9.707, 12.886], [6.249, 7.796, 6.325], [5.566, 3.624, 7.281], [2.31, 3.447, 9.892], [5.771, 8.397, 11.57], [3.252, 2.136, 9.999], [2.477, 4.132, 6.8], [10.492, 2.224, 7.975], [7.519, 3.351, 13.034], [4.035, 10.365, 10.69], [3.22, 8.024, 10.624], [3.897, 5.444, 13.127], [5.664, 2.043, 7.593], [4.088, 3.887, 6.652], [4.992, 8.235, 8.652], [2.661, 0.739, 10.574], [6.736, 4.058, 6.232], [0.808, 2.907, 10.288], [9.41, 3.754, 6.049], [3.488, 0.388, 22.58], [8.785, 0.357, 20.532], [2.075, 5.645, 23.065], [2.514, 3.742, 18.712], [6.963, 2.175, 17.069], [8.696, 2.147, 24.544], [8.698, 9.142, 24.545], [2.422, 5.667, 20.795], [0.96, 0.396, 22.779], [6.211, 3.897, 22.78], [0.638, 9.146, 24.591], [8.981, 3.698, 20.56], [9.992, 0.395, 24.172], [10.077, 1.881, 20.472], [10.312, 9.645, 17.854], [2.076, 9.145, 23.065], [4.981, 0.44, 18.738], [8.697, 5.647, 24.547], [8.942, 3.089, 15.076], [8.626, 3.183, 17.024], [7.52, 2.074, 20.918], [7.478, 9.109, 20.935], [7.996, 5.67, 20.773], [7.902, 7.8, 18.756], [3.779, 7.322, 20.38], [6.267, 2.096, 19.008], [8.739, 7.39, 22.587], [3.446, 9.143, 24.538], [8.74, 0.391, 22.588], [0.638, 2.146, 24.592], [8.515, 9.003, 17.277], [4.744, 9.193, 20.588], [1.081, 8.999, 19.283], [6.212, 0.398, 22.779], [3.487, 3.892, 22.581], [0.959, 3.895, 22.777], [4.74, 7.395, 24.166], [10.494, 7.166, 19.442], [7.328, 9.146, 23.072], [2.074, 2.146, 23.064], [2.286, 9.125, 20.957], [5.886, 2.146, 24.593], [5.227, 3.818, 18.737], [7.858, 3.647, 18.958], [2.308, 2.209, 20.938], [4.739, 0.394, 24.165], [9.992, 3.895, 24.171], [1.102, 2.338, 19.163], [10.435, 5.528, 16.663], [0.961, 7.395, 22.778], [6.213, 7.397, 22.781], [3.79, 3.929, 20.365], [4.74, 3.895, 24.166], [5.886, 5.645, 24.594], [10.29, 2.298, 17.656], [6.112, 9.22, 19.035], [2.486, 7.604, 18.736], [7.326, 2.146, 23.071], [3.445, 2.144, 24.535], [3.446, 5.647, 24.536], [0.639, 5.644, 24.591], [9.992, 7.394, 24.17], [5.224, 7.411, 18.8], [8.91, 7.564, 20.52], [3.489, 7.391, 22.58], [4.816, 2.129, 20.601], [10.071, 9.321, 20.66], [8.737, 3.894, 22.588], [7.327, 5.646, 23.073], [5.886, 9.148, 24.592], [3.629, 0.448, 20.422], [4.962, 5.615, 20.612], [2.952, 10.452, 16.354], [9.767, 1.126, 13.374], [0.109, 4.232, 19.679], [1.339, 6.072, 13.831], [7.7, 0.231, 18.884], [5.934, 7.559, 14.69], [6.504, 5.603, 18.961], [7.83, 5.226, 16.876], [2.073, 0.435, 19.002], [1.268, 5.66, 18.561], [10.123, 4.026, 12.815], [5.479, 3.926, 14.93], [10.341, 5.479, 10.568], [6.584, 9.285, 16.995]]}, "structure_after_r2SCAN": {"cell_angstrom": [10.5, 10.5, 30.0], "elements": "O O O Si O O Si O O Si Si Si O O Si Si O Si O Si O Si Si Si O O Si O Si O O O Si Si O O Si O O Si O O Si O O O O O O O O O O Si O Si Si O O Si O O O O O O O O Si O O O O Hf Hf O O O O O O O O Hf Hf O O Hf O O O Hf O O O O Hf Hf O O O O Hf O Hf O O O Hf O Hf Hf O O O O O Hf Hf Hf O O O Hf Hf O O Hf O Hf O O O Hf O Hf O O O O Hf O Hf O Rb Rb O Rb O Rb Y O O Y O Rb Rb O", "tags": "01101111001111000100001000001101110101111011110100001100111001111000101021211221222121121211111111222211122221221211122112212211122222112112221111111111111111", "positions_angstrom": [[9.99, 1.163, 5.604], [6.668, 1.533, 10.982], [3.219, 9.029, 12.844], [6.334, 0.602, 7.393], [10.116, 8.371, 9.609], [6.569, 6.137, 12.572], [8.181, 3.358, 14.275], [0.347, 9.02, 12.067], [8.33, 4.993, 8.096], [7.31, 4.896, 9.36], [0.014, 1.807, 9.498], [3.919, 7.169, 9.524], [8.492, 10.049, 10.993], [1.092, 0.605, 9.815], [10.016, 8.405, 7.984], [2.273, 7.023, 7.214], [2.165, 5.665, 6.315], [6.909, 7.145, 11.446], [5.89, 4.426, 8.68], [10.462, 2.546, 6.393], [2.137, 4.033, 8.385], [7.879, 7.685, 6.17], [4.082, 4.967, 11.663], [8.198, 4.75, 6.479], [9.816, 9.944, 7.483], [5.176, 10.099, 6.841], [4.969, 8.501, 7.063], [7.59, 0.715, 6.375], [6.596, 3.086, 11.518], [7.178, 6.406, 9.969], [8.616, 7.689, 7.608], [5.092, 3.656, 11.442], [8.118, 5.498, 16.373], [9.547, 8.803, 11.081], [2.608, 6.528, 8.738], [7.665, 3.896, 10.568], [9.007, 10.452, 6.158], [7.581, 7.038, 16.302], [2.575, 4.644, 10.999], [7.716, 0.648, 10.106], [1.894, 0.659, 12.246], [3.49, 7.952, 6.619], [4.129, 9.033, 11.466], [8.492, 7.717, 11.692], [8.957, 1.616, 9.77], [1.256, 9.731, 14.478], [8.546, 9.016, 5.406], [8.139, 4.924, 14.83], [6.987, 0.029, 8.758], [0.841, 7.789, 7.263], [8.214, 6.169, 5.636], [1.482, 3.083, 6.032], [4.588, 6.052, 10.489], [1.647, 9.68, 12.973], [6.249, 7.796, 6.325], [5.566, 3.624, 7.281], [2.102, 3.575, 9.922], [5.687, 8.463, 11.503], [2.998, 2.252, 10.186], [2.477, 4.132, 6.8], [10.492, 2.224, 7.975], [7.078, 3.141, 13.054], [3.884, 10.49, 10.743], [3.16, 8.141, 10.534], [3.786, 5.2, 13.197], [5.664, 2.043, 7.593], [4.088, 3.887, 6.652], [4.992, 8.235, 8.652], [2.477, 0.83, 10.733], [6.736, 4.058, 6.232], [0.556, 3.145, 10.284], [9.41, 3.754, 6.049], [2.026, -0.088, 23.026], [7.322, -0.105, 20.977], [0.613, 5.168, 23.51], [1.081, 3.249, 19.178], [5.413, 1.717, 17.469], [7.234, 1.67, 24.99], [7.236, 8.666, 24.991], [0.972, 5.199, 21.246], [-0.502, -0.081, 23.225], [4.749, 3.42, 23.226], [-0.824, 8.669, 25.037], [7.521, 3.22, 20.978], [8.53, -0.082, 24.617], [8.612, 1.398, 20.852], [8.851, 9.077, 18.222], [0.614, 8.668, 23.511], [3.561, -0.069, 19.223], [7.235, 5.17, 24.992], [7.522, 2.4, 15.426], [7.167, 2.605, 17.415], [6.059, 1.605, 21.352], [6.04, 8.624, 21.365], [6.548, 5.178, 21.23], [6.46, 7.204, 19.227], [2.33, 6.888, 20.852], [4.8, 1.627, 19.451], [7.277, 6.913, 23.033], [1.984, 8.666, 24.984], [7.278, -0.086, 23.034], [-0.824, 1.669, 25.038], [7.087, 8.326, 17.699], [3.32, 8.728, 21.081], [-0.368, 8.548, 19.681], [4.75, -0.079, 23.225], [2.025, 3.416, 23.027], [-0.503, 3.418, 23.222], [3.277, 6.918, 24.612], [9.086, 6.683, 19.937], [5.866, 8.669, 23.518], [0.612, 1.669, 23.51], [0.834, 8.659, 21.393], [4.424, 1.669, 25.039], [3.769, 3.367, 19.239], [6.405, 3.154, 19.353], [0.846, 1.724, 21.372], [3.277, -0.083, 24.611], [8.53, 3.418, 24.616], [-0.348, 1.852, 19.563], [9.576, 5.359, 17.045], [-0.501, 6.918, 23.224], [4.751, 6.92, 23.227], [2.333, 3.44, 20.834], [3.277, 3.418, 24.611], [4.424, 5.168, 25.039], [8.879, 1.806, 18.018], [4.718, 8.74, 19.55], [1.079, 7.178, 19.195], [5.864, 1.67, 23.517], [1.982, 1.666, 24.981], [1.984, 5.17, 24.982], [-0.823, 5.167, 25.037], [8.53, 6.918, 24.616], [3.775, 6.954, 19.281], [7.499, 7.083, 20.98], [2.026, 6.914, 23.026], [3.36, 1.645, 21.047], [8.618, 8.873, 21.052], [7.275, 3.417, 23.034], [5.865, 5.169, 23.519], [4.424, 8.671, 25.038], [2.165, -0.035, 20.87], [3.512, 5.155, 21.099], [2.395, 9.31, 16.9], [9.233, 0.214, 14.549], [-1.362, 3.739, 20.07], [1.027, 4.528, 15.044], [6.262, -0.248, 19.316], [5.145, 7.125, 14.541], [5.018, 5.139, 19.512], [6.995, 4.63, 17.203], [0.628, -0.051, 19.415], [-0.084, 5.206, 19.1], [9.649, 3.006, 13.825], [4.683, 2.73, 14.53], [9.888, 5.162, 11.892], [5.187, 8.719, 17.444]]}, "run_times": ["melt and quench of 2 cells with the learned potential PET-MAD, 64 runs (158 atoms): 3,027 to 5,849 s each on 4 vCPUs (AMD EPYC).", "r²SCAN relaxation, 123 runs (158 atoms): 144 to 1,060 s each on 16 vCPUs (AMD EPYC, Intel Xeon).", "HSE06 single point, 4 runs (158 atoms): 428 to 952 s each on 16 vCPUs (AMD EPYC, Intel Xeon)."]}